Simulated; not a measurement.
{"formula": "Sc2S3", "space_group": "C2/c", "property": "band gap under pressure", "method": {"name": "r²SCAN, from cells of slightly less and more volume with the shape and atoms relaxed, at 0 K", "program": "dft", "known_error": "In our tests of r²SCAN on nine mostly stiff crystals without moments, the gap's dE/d ln V was on average 1.0 eV from the measured one and its dE/dP 7 meV per GPa, though a soft crystal's error per GPa can be many times that."}, "notes": ["The remaining notes are on the crystal's structure and ground state.", "The gap in r²SCAN is typically 20 to 30% too narrow, by our tests."], "caution": "The crystal's structure or ground state is in some doubt; see the notes after the results.", "values": {"gap_slope_with_pressure_meV_per_GPa": -48.1, "gap_slope_with_log_volume_eV": 3.07, "least_direct_gap_slope_with_log_volume_eV": 2.91, "hydrostatic_bulk_modulus_GPa": 63.8}, "structure": {"cell": {"a": 6.487, "b": 10.964, "c": 6.362, "beta": 109.91}, "sites": [["Sc", "4e", 0, 0.2435, 0.25], ["Sc", "4e", 0, 0.588, 0.25], ["S", "4c", 0.25, 0.25, 0], ["S", "8f", 0.2307, 0.4117, 0.5001]], "relaxed_in": "r²SCAN", "starting_structure": "a calculated one from the Alexandria database"}, "ground_state": {"method": "r²SCAN", "program": "dft", "energy_above_hull_meV_per_atom": 29, "band_gap_eV": 1.35, "magnetic_order": "none"}, "notes_on_the_results": {"notes": ["With 2% less and more volume (steps of 0.02 in ln V), and the shape and atoms relaxed, the pressure changes by +1.34 and −1.22 GPa, which is a bulk modulus of 63.8 GPa. Each 1% of volume changes a by 0.48%, b by 0.28% and c by 0.29%, and the angles too.", "The r²SCAN gap changes by −64 meV when squeezed and by +59 meV when stretched, so dE/d ln V is 3.07 eV and dE/dP is −48.1 meV per GPa.", "The least direct gap changes by −58 meV when squeezed and by +58 meV when stretched, so its dE/d ln V is 2.91 eV and its dE/dP is −45.5 meV per GPa.", "The remaining notes are on the crystal's structure and ground state.", "The crystal lies 29 meV per atom above another structure of this formula, one from the Materials Project in space group Fddd."]}, "run_times": {"this_property": ["r²SCAN relaxation in a fixed cell, 7 runs (10 atoms, 192 k-points): from 9 s (1 step) to 15 s (4 steps) on 16 vCPUs (AMD EPYC), summing to 80 s.", "r²SCAN single point with band energies, 3 runs (10 atoms, bands at 58 k-points): from 11 s to 12 s (both of those: 48 k-points) on 4 vCPUs (AMD EPYC), summing to 34 s.", "Together these used 24 vCPU-minutes."]}}